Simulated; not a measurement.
{"title": "A matched pair for the selective deposition of HfO₂: HfCl₄, with aniline as the inhibitor, on Ta(110) and on SiO₂", "precursor": "HfCl₄ [hafnium tetrachloride]", "inhibitor": "aniline", "series": ["Selective deposition: HfCl₄ [hafnium tetrachloride], after aniline, on two surfaces. The first is each member in turn, and the second is amorphous SiO₂ with 4.1 OH per nm²"], "method": "Plane-wave PAW DFT, on periodic slabs. Learned potentials quenched any glass and proposed the poses and paths, and r²SCAN+rVV10 refined the lowest, so it gives the structures, bond lengths and charges. The other functionals' energies are single points on those structures, with hybrids only where the slab has a gap. A lower pose or path may exist, and only a few sorts of first reaction were searched. On a layer those were up to three sorts at what is left of the surface, and one attack on the inhibitor.", "known_errors": "Such calculations failed our test of whether they predict a measured selectivity. A kinetic rule, which we fixed beforehand, turned their energies into a call of growth on one surface, on the other, or with no selectivity. It was right for 22 of 50 published cases (44%), where always saying “no selectivity” is right for 25. Of the 25 selective cases it got 6 and had 3 backwards, and it called 9 of the other 25 selective. Where all the functionals agreed it was right for 19 of 38. On 24 further cases it got 11, as does that same guess. This tests the slabs, the energies and that rule together, and says nothing of any one energy's accuracy. The simpler comparisons of rates that are given here weren't tested themselves, and neither they nor the methods' agreement should be read as a forecast of whether or where a film grows. Each surface is one small, ideal patch, which is taken to stay as it is. A rate is that of the most reactive site that was found, however scarce, so a face with few such sites can seem as reactive as one with many. Steps, grain boundaries, dirt, later reactions, the precursor's decomposition in the gas and the growth of nuclei are left out, so a ratio of first steps' rates isn't a film's selectivity. This method's transition states missed our check against measurements: r²SCAN+rVV10 put 18 of 19, mostly of small molecules on silicon and metals, lower against the gas than experiments do, and was off by 0.38 eV on average (76% of their mean size, or 3.7 decades in a rate at 250 °C), and rev-vdW-DF2 by 0.30 eV (59%). A second check judged r²SCAN+rVV10's mean errors by pass marks that we fixed beforehand. Its measurements are mostly of small molecules, and its desorptions mostly of weakly bound ones, near 200 K. The 55 free-energy barriers to desorption from metals were 22% off, mostly too high, which passes, but is no better than guessing one value for all (rev-vdW-DF2 was 30% off, mostly too low, and misses). Without Au and Ag r²SCAN+rVV10's error is 32%, which would miss. The 31 on bare oxides and graphite were 18% off, which passes (rev-vdW-DF2 was 29% off, and misses). The 20 prefactors of desorption were 1.5 decades off, mostly too high, which only just passes, but is no better than guessing one value for all. The 16 free-energy barriers to a first reaction on metals were 26% off, mostly too low, which misses (rev-vdW-DF2 was 26% off, mostly too low, and misses). The 14 free-energy barriers to a layer's decomposition on metals were 51% off, mostly too high, which misses, and is no better than guessing one value for all (rev-vdW-DF2 was 50% off, and misses). The worst was four times too high, in a perfect layer that left its fragments no free site, and 3 more layers gave no value. The 10 chances that a precursor reacts at a collision were 4.2 decades off, too high in 8, which misses, and is no better than guessing one value for all (rev-vdW-DF2 was 4.0 decades off, too high in 8, and misses). About half of those references are our estimates from the dose that saturates a face, whereas the calculation is for its best site. The 12 chances that H₂ or CH₄ reacts at a collision with a metal were 1.6 decades off, too high in 12, which passes (rev-vdW-DF2 was 1.0 decades off, too high in 10, and passes). The 43 full layers' densities were 27% off, which misses. On metals the outcome was right for 42 of 43 molecules that react on heating, and 18 of 27 that leave whole, which misses. Another 5 of its slowest cases hadn't ended. No rate was checked for a precursor of Mo, Ru or Hf, on a native oxide, or for any precursor on a layer. The SiO₂ slab isn't in its lowest form. The values here count from the slab as it was prepared, unless they say otherwise.", "definitions": "Energies are electronic ones, in eV, with no zero-point term. A binding energy, a top and a reaction energy count from the surface and the molecule apart, and are negative where they lie lower. A reaction's top is its highest saddle, or what stands in for one, and its products may lie higher still. Its barrier is that top above the whole molecule's bound state, as it's given. No barrier was searched between that state and the gas or a path's start, so the desorption barrier is taken as the binding's size. A reaction's values are those of the site where its path was followed, and its product may lie lower at another. A table of the fastest reaction's rates takes each method's own fastest at each temperature. But on a layer each reaction's way in from the gas was followed too, and gives the top where it's the harder step. A star marks what is bound to the surface, and ·H a molecule or ligand that has taken up a hydrogen.", "rates": {"about": "Rates are by transition-state theory, from each named method's energies on r²SCAN+rVV10's structures, with a value for each temperature. The spread is the range of the methods' logarithms. rev-vdW-DF2 and optB88-vdW are close kin, so their agreement shows little. Gases are ideal, with their translation, rigid rotation, symmetry number and spin. Calculated vibrations are r²SCAN+rVV10's harmonic ones, of the whole molecule and of the surface's light atoms that it engages. A small imaginary one counts as real, and any under 50 cm⁻¹ is raised to that. Vibrations from the clean face are r²SCAN+rVV10's harmonic ones for the same sort of state without the inhibitor, so they leave out any entropy that crowding takes. Estimated vibrations come from a rule of ours, which turns a gas's rigid motions into soft vibrations and is fitted to calculated ones, so their prefactors are only typical ones. On 919 calculated states, most of them outside that fit, it misses the free energy's thermal part by 12% on average (about 13-fold in a rate at 280 °C), and by far more with bulky ligands, so it's shifted to match a like calculated state where there is one. Every site is taken to cover 0.2 nm², to match the calculated one, to ignore its neighbours and to trap each molecule that strikes it while it's empty. Desorption follows from that by detailed balance. “At once” marks a constant over kT/h, about 10¹³ s⁻¹, where this theory fails and no spread is given. A reaction's rate is how fast an unreacted site is converted for good, if that were its only reaction. A product can fall back until its by-product leaves, or until a further step uses it up, which is assumed to take a second. Only the time that a site spends unreacted is counted, so a rate can exceed that step's. An H atom that splits off an arriving molecule on a metal is assumed not to return. The rate includes the wait for a molecule, so it can't exceed the collisions, and methods that all reach that limit may still differ on the barrier. Tunnelling, other conformers and a weakly bound molecule's free gliding are left out, so the spread isn't the whole error. These are single steps on an ideal face, and not rates of growth.", "celsius": [150, 250, 350], "pressures_Pa": {"precursor": 10, "inhibitor": 100}}, "surfaces": {"Ta(110)": {"is": "bare Ta(110)", "work_function_eV": {"r²SCAN+rVV10": 4.98}}, "SiO₂": {"is": "amorphous SiO₂ with 4.1 OH per nm²", "note": "This is one patch of 1.5 nm² of one glass, whose sites differ from each other and from other patches'. It has strained small rings, and hollows about 5 Å deep.", "slab's_band_edges_from_the_vacuum_eV": {"r²SCAN+rVV10": {"highest_filled": -8.15, "lowest_empty": -1.93}, "HSE06-D3(BJ)": {"highest_filled": -9.09, "lowest_empty": -1.75}}}}, "precursor_on_the_clean_surfaces": {"Ta(110)": {"cell": "1.23 nm², 64 atoms before the gas, 3×3 k-points and 510 eV", "whole_molecule": {"held_by": "5 bonds between its Hf and the face's Ta and 6 bonds between its Cl and the face's Ta", "shortest_distances_Å": {"its Hf to the face's Ta": 2.58, "its Cl to the face's Ta": 2.56}, "its_most_stretched_bond": "Hf–Cl, by 13%", "bader_charge_of_the_bound_molecule_e": -1.26, "binding_energy_eV": {"r²SCAN+rVV10": -3.27, "rev-vdW-DF2": -2.74, "optB88-vdW": -2.74, "spread": "0.53 eV (16%)"}, "vibrations": "calculated"}, "fastest_reaction_by_r²SCAN+rVV10_at_250_C": {"equation": "HfCl₄ → HfCl₂* + Cl* + Cl*, in which further bonds part too", "doubts": ["Some of these results are doubtful; see the notes after them."], "sort": "scission of its Hf–Cl bond", "lengths_at_its_top_Å": {"Hf–Cl, parting": 3.87}, "bader_charge_of_the_gas's_atoms_at_its_end_e": -1.67, "barrier_eV": "Its top lies below the bound state that is given.", "top_eV": {"r²SCAN+rVV10": -3.43, "rev-vdW-DF2": -2.83, "optB88-vdW": -2.76, "spread": "0.67 eV (20%)"}, "reaction_energy_eV": {"r²SCAN+rVV10": -3.8, "rev-vdW-DF2": -3.05, "optB88-vdW": -2.93, "spread": "0.87 eV (23%)"}, "vibrations": "calculated", "notes_on_the_results": {"doubts": ["One of its bonds parts where no saddle was located, so its saddle is that of another stage.", "Bonds other than its own changed too, and the energies include that.", "Its reaction energy is that of a lower form of the product, to which no way was calculated."]}}}, "SiO₂": {"cell": "1.45 nm², 101 atoms before the gas, 1×1 k-points and 540 eV", "whole_molecule": {"held_by": "2 bonds between its Hf and the face's O and 2 hydrogen bonds between its Cl and the face's H", "shortest_distances_Å": {"its Hf to the face's O": 2.32, "its Cl to the face's H": 2.36}, "its_most_stretched_bond": "Hf–Cl, by 6%", "bader_charge_of_the_bound_molecule_e": -0.04, "binding_energy_eV": {"r²SCAN+rVV10": -1.32, "rev-vdW-DF2": -1.03, "optB88-vdW": -1.28, "HSE06-D3(BJ)": -1.36, "ωB97M-V": -1.44, "spread": "0.41 eV (31%)"}, "vibrations": "calculated", "desorption": {"log10_prefactor_per_second_at_250_C": 17.4, "log10_rate_constant_per_second": {"r²SCAN+rVV10": [3.0, 5.7, 7.6], "rev-vdW-DF2": [6.4, 8.5, 9.9], "optB88-vdW": [3.5, 6.2, 8.0], "HSE06-D3(BJ)": [2.5, 5.4, 7.3], "ωB97M-V": [1.6, 4.6, 6.7], "spread": [4.8, 3.9, 3.2]}}}, "fastest_reaction_by_r²SCAN+rVV10_at_250_C": {"equation": "O–H* + HfCl₄ → O–HfCl₃* + HCl", "sort": "exchange of its Cl with the face's O–H", "lengths_at_its_top_Å": {"O–H, parting": 1.39, "H–Cl, forming": 1.43, "Hf–O, forming": 2.1}, "barrier_eV": {"r²SCAN+rVV10": 0.59, "rev-vdW-DF2": 0.57, "optB88-vdW": 0.59, "HSE06-D3(BJ)": 0.63, "ωB97M-V": 0.72, "spread": "0.15 eV (25%)"}, "top_eV": {"r²SCAN+rVV10": -0.73, "rev-vdW-DF2": -0.47, "optB88-vdW": -0.69, "HSE06-D3(BJ)": -0.73, "ωB97M-V": -0.72, "spread": "0.26 eV (36%)"}, "reaction_energy_with_the_by_product_in_the_gas_eV": {"r²SCAN+rVV10": -0.56, "rev-vdW-DF2": -0.43, "optB88-vdW": -0.59, "HSE06-D3(BJ)": -0.66, "ωB97M-V": -0.67, "spread": "0.24 eV (43%)"}, "desorption_barrier_of_the_by_product_eV": {"r²SCAN+rVV10": 0.5, "rev-vdW-DF2": 0.4, "optB88-vdW": 0.49, "HSE06-D3(BJ)": 0.43, "ωB97M-V": 0.49, "spread": "0.10 eV (20%)"}, "vibrations": "calculated", "log10_prefactor_per_second_at_250_C": 12.5}}}, "inhibitor_on_the_clean_surfaces": {"Ta(110)": {"cell": "1.23 nm², 64 atoms before the gas, 3×3 k-points and 510 eV", "whole_molecule": {"held_by": "11 bonds between its C and the face's Ta and 1 bond between its N and the face's Ta", "shortest_distances_Å": {"its C to the face's Ta": 2.32, "its N to the face's Ta": 2.31}, "its_most_stretched_bond": "C–C, by 5%", "bader_charge_of_the_bound_molecule_e": -1.3, "binding_energy_eV": {"r²SCAN+rVV10": -3.91, "rev-vdW-DF2": -3.15, "optB88-vdW": -2.86, "spread": "1.05 eV (27%)"}, "vibrations": "calculated", "desorption": {"log10_prefactor_per_second_at_250_C": 19.5, "log10_rate_constant_per_second": {"r²SCAN+rVV10": [-27.8, -18.8, -12.6], "rev-vdW-DF2": [-18.7, -11.4, -6.5], "optB88-vdW": [-15.3, -8.6, -4.1], "spread": [12.5, 10.2, 8.5]}}}, "fastest_reaction_by_r²SCAN+rVV10_at_250_C": {"equation": "aniline → C₆H₆N* + H*, by C–H scission", "doubts": ["Some of these results are doubtful; see the notes after them."], "sort": "scission of one of its C–H bonds", "lengths_at_its_top_Å": {"C–H, parting": 1.48}, "bader_charge_of_the_gas's_atoms_at_its_end_e": -2.67, "barrier_eV": {"r²SCAN+rVV10": 0.54, "rev-vdW-DF2": 0.49, "optB88-vdW": 0.51, "spread": "0.05 eV (9%)"}, "reaction_energy_eV": {"r²SCAN+rVV10": -4.6, "rev-vdW-DF2": -3.76, "optB88-vdW": -3.49, "spread": "1.11 eV (24%)"}, "vibrations": "calculated", "log10_prefactor_per_second_at_250_C": 12.8, "notes_on_the_results": {"doubts": ["Its reaction energy is that of a lower form of the product, to which no way was calculated."]}}, "log10_rate_of_the_fastest_reaction_per_site_per_second": {"r²SCAN+rVV10": [5.4, 5.4, 5.3], "rev-vdW-DF2": [5.4, 5.4, 5.3], "optB88-vdW": [5.4, 5.4, 5.3], "spread": [0.0, 0.0, 0.0]}, "other_reactions": [{"equation": "aniline → NHPh* + H*, by N–H scission", "doubts": ["Some of these results are doubtful; see the notes after them."], "r²SCAN+rVV10": {"reaction_energy_eV": -5.29}, "notes_on_the_results": {"doubts": ["Its reaction energy is that of a lower form of the product, to which no way was calculated."]}}]}, "SiO₂": {"cell": "1.45 nm², 101 atoms before the gas, 1×1 k-points and 540 eV", "whole_molecule": {"held_by": "1 hydrogen bond between its N and the face's H", "shortest_distances_Å": {"its N to the face's H": 1.73}, "bader_charge_of_the_bound_molecule_e": 0.11, "binding_energy_eV": {"r²SCAN+rVV10": -1.13, "rev-vdW-DF2": -1.03, "optB88-vdW": -1.3, "HSE06-D3(BJ)": -1.16, "ωB97M-V": -1.17, "spread": "0.27 eV (24%)"}, "vibrations": "calculated", "desorption": {"log10_prefactor_per_second_at_250_C": 17.4, "log10_rate_constant_per_second": {"r²SCAN+rVV10": [5.1, 7.5, 9.0], "rev-vdW-DF2": [6.3, 8.5, 9.9], "optB88-vdW": [3.1, 5.8, 7.7], "HSE06-D3(BJ)": [4.7, 7.2, 8.8], "ωB97M-V": [4.7, 7.1, 8.7], "spread": [3.2, 2.7, 2.2]}}}, "fastest_reaction_by_r²SCAN+rVV10_at_250_C": {"equation": "OH* + aniline → NHPh* + H₂O", "doubts": ["Some of these results are doubtful; see the notes after them."], "sort": "condensation of its N–H with the face's O–H group", "lengths_at_its_top_Å": {"N–H, parting": 1.34, "O–H, parting": 1.34, "Si–N, forming": 1.85, "H–O, forming": 1.18}, "barrier_eV": {"r²SCAN+rVV10": 1.66, "rev-vdW-DF2": 1.54, "optB88-vdW": 1.68, "HSE06-D3(BJ)": 1.67, "ωB97M-V": 1.8, "spread": "0.26 eV (16%)"}, "desorption_barrier_of_the_by_product_eV": {"r²SCAN+rVV10": 0.5, "rev-vdW-DF2": 0.38, "optB88-vdW": 0.46, "HSE06-D3(BJ)": 0.39, "ωB97M-V": 0.47, "spread": "0.12 eV (24%)"}, "vibrations": "calculated", "log10_prefactor_per_second_at_250_C": 11.8, "notes_on_the_results": {"doubts": ["An approximate top stands in for its transition state, so its rate is rough.", "Its top is a saddle that a separate search of ours found, and wasn't converged again here."]}}, "log10_rate_of_the_fastest_reaction_per_site_per_second": {"r²SCAN+rVV10": [-6.4, -4.9, -4.1], "rev-vdW-DF2": [-5.8, -4.7, -4.0], "optB88-vdW": [-6.5, -3.6, -3.0], "HSE06-D3(BJ)": [-6.5, -4.7, -4.0], "ωB97M-V": [-8.1, -5.9, -5.0], "spread": [2.3, 2.3, 2.0]}, "other_reactions": [{"equation": "aniline → NHPh* + H*, by N–H scission, opening one of the face's Si–O bonds", "r²SCAN+rVV10": {"reaction_energy_eV": -0.46}, "notes_on_the_results": {"doubts": ["At 250 °C its product mostly falls back."]}}]}}, "inhibitor_layers": {"Ta(110)": {"form": "a layer of C₆H₆N from aniline, held by N–Ta and C–Ta bonds (aniline → C₆H₆N* + ½ H₂)", "molecules_in_the_cell": 3, "molecules_per_nm2": 2.4, "height_Å": 3.1, "bonds_to_the_face": {"N–Ta": {"for_each_molecule": 2.0, "mean_Å": 2.19}, "C–Ta": {"for_each_molecule": 11.0, "mean_Å": 2.45}}, "share_of_the_face_hidden_from_above": 0.88, "widest_opening_from_above_Å": 1.6, "widest_opening_with_one_missing_Å": 4.9, "energy_of_adding_the_first_eV": {"r²SCAN+rVV10": -4.14, "rev-vdW-DF2": -3.45, "optB88-vdW": -3.2, "spread": "0.94 eV (23%)"}}, "SiO₂": {"form": "a layer of C₆H₆N from aniline, held by N–Si bonds, in place of some of the face's OH (aniline + OH* → C₆H₆N* + H₂O)", "molecules_in_the_cell": 5, "molecules_per_nm2": 3.4, "height_Å": 3.9, "bonds_to_the_face": {"N–Si": {"mean_Å": 1.7}}, "hydrogen_bonds": {"the face's O–H to its N": {"for_each_molecule": 0.2, "mean_Å": 1.78}, "its N–H to the face's O": {"for_each_molecule": 0.2, "mean_Å": 2.17}}, "share_of_the_face_hidden_from_above": 0.81, "widest_opening_from_above_Å": 3.2, "widest_opening_with_one_missing_Å": 4.3, "energy_of_adding_the_first_eV": {"r²SCAN+rVV10": 0.11, "rev-vdW-DF2": 0.12, "optB88-vdW": -0.07, "HSE06-D3(BJ)": -0.05, "ωB97M-V": 0.0, "spread": "0.19 eV (173%)"}, "notes_on_the_results": {"doubts": ["By r²SCAN+rVV10 this form wouldn't be taken up in 100 s at 100 Pa and then stay for a second, between 100 and 300 °C, so the layer may not form.", "At 200 °C, with the inhibitor at 100 Pa and what it gives off at 0.1 Pa, this layer's free energy is about 0.4 eV a cell above that of a layer of 1 molecule, by r²SCAN+rVV10 and a lone molecule's thermal terms. So it would fill only with more of the inhibitor, or less of that gas."]}}}, "precursor_on_a_full_layer": {"Ta(110)": {"cell": "1.23 nm², with 103 atoms in the slab and its layer, 3×3 k-points and a cutoff of 510 eV", "whole_molecule": {"held_by": "bonding of its Hf to an inhibitor's C and hydrogen bonding of its Cl to an inhibitor's H", "shortest_distances_Å": {"its Cl to an inhibitor's H": 2.3, "its Hf to an inhibitor's C": 2.31}, "height_of_its_Hf_above_the_undisturbed_layer's_highest_heavy_atom_Å": 2.3, "bader_charge_of_the_bound_molecule_e": -0.27, "binding_energy_eV": {"r²SCAN+rVV10": -1.0, "rev-vdW-DF2": -0.78, "optB88-vdW": -0.91, "spread": "0.22 eV (22%)"}, "vibrations": "estimated", "desorption": {"log10_prefactor_per_second_at_250_C": 17.9, "log10_rate_constant_per_second": {"r²SCAN+rVV10": [6.7, 8.9, 10.3], "rev-vdW-DF2": [9.4, 11.1, 12.2], "optB88-vdW": [7.8, 9.7, 11.1], "spread": [2.7, 2.2, 1.9]}}}, "fastest_reaction_by_r²SCAN+rVV10_at_250_C": {"equation": "[C₆H₅N]H* + HfCl₄ → [C₆H₅N]HfCl₃* + HCl, where the inhibitor's group is in square brackets", "sort": "an attack at the inhibitor's own N–H", "lengths_at_its_top_Å": {"N–H, parting": 1.97, "H–Cl, forming": 1.35, "Hf–N, forming": 2.2}, "barrier_eV": {"r²SCAN+rVV10": 1.28, "rev-vdW-DF2": 1.26, "optB88-vdW": 1.28, "spread": "0.02 eV (2%)"}, "top_eV": {"r²SCAN+rVV10": 0.27, "rev-vdW-DF2": 0.49, "optB88-vdW": 0.37, "spread": "0.22 eV (81%)"}, "reaction_energy_with_the_by_product_in_the_gas_eV": {"r²SCAN+rVV10": -0.34, "rev-vdW-DF2": -0.19, "optB88-vdW": -0.24, "spread": "0.15 eV (44%)"}, "vibrations": "estimated", "log10_prefactor_per_second_at_250_C": 13.1, "notes_on_the_results": {"doubts": ["In the learned potential its products didn't keep the equation's bonds while they lay together on the surface, so only their energy apart is given."]}}, "log10_rate_of_the_fastest_reaction_per_site_per_second": {"r²SCAN+rVV10": [-2.4, -3.9, -3.4], "rev-vdW-DF2": [-6.7, -5.9, -5.1], "optB88-vdW": [-5.6, -4.8, -4.1], "spread": [4.3, 2.0, 1.7]}, "other_reactions": [{"equation": "HfCl₄ → HfCl₃* + Cl*", "doubts": ["Some of these results are doubtful; see the notes after them."], "r²SCAN+rVV10": {"top_eV": -0.38, "reaction_energy_eV": -0.99}, "notes_on_the_results": {"doubts": ["At 250 °C its product mostly falls back.", "Its saddle wasn't followed down to the reactants and the products."]}}]}, "SiO₂": "It wasn't calculated, since this layer isn't shown to stay at any of these temperatures, by any of the methods."}, "precursor_on_a_layer_with_one_molecule_missing": {"Ta(110)": {"cell": "1.23 nm², with 90 atoms in the slab and its layer, 3×3 k-points and a cutoff of 510 eV", "not_searched": ["No further reaction was searched, since in the learned potential the precursor reacts freely with the face itself."], "whole_molecule": {"held_by": "bonding of its Hf to the face's Ta and bonding of its Cl to the face's Ta", "shortest_distances_Å": {"its Cl to the face's Ta": 2.54, "its Hf to the face's Ta": 2.75}, "height_of_its_Hf_above_the_undisturbed_layer's_highest_heavy_atom_Å": 0.0, "bader_charge_of_the_bound_molecule_e": -1.22, "binding_energy_eV": {"r²SCAN+rVV10": -3.5, "rev-vdW-DF2": -2.94, "optB88-vdW": -3.02, "spread": "0.56 eV (16%)"}, "vibrations": "estimated", "desorption": {"log10_prefactor_per_second_at_250_C": 17.9, "log10_rate_constant_per_second": {"r²SCAN+rVV10": [-23.1, -15.2, -9.9], "rev-vdW-DF2": [-16.3, -9.8, -5.3], "optB88-vdW": [-17.4, -10.6, -6.0], "spread": [6.8, 5.4, 4.6]}}}, "fastest_reaction_by_r²SCAN+rVV10_at_250_C": {"equation": "HfCl₄ → HfCl₃* + Cl*", "doubts": ["Some of these results are doubtful; see the notes after them."], "sort": "scission of its Hf–Cl bond", "lengths_at_its_top_Å": {"Hf–Cl, parting": 3.65}, "barrier_eV": {"r²SCAN+rVV10": 0.51, "rev-vdW-DF2": 0.53, "optB88-vdW": 0.55, "spread": "0.04 eV (8%)"}, "top_eV": {"r²SCAN+rVV10": -2.99, "rev-vdW-DF2": -2.41, "optB88-vdW": -2.48, "spread": "0.58 eV (19%)"}, "reaction_energy_eV": {"r²SCAN+rVV10": -3.02, "rev-vdW-DF2": -2.42, "optB88-vdW": -2.47, "spread": "0.60 eV (20%)"}, "vibrations": "from the clean face and estimated", "log10_prefactor_per_second_at_250_C": 13.1, "notes_on_the_results": {"doubts": ["By r²SCAN+rVV10 at 250 °C its product mostly falls back, so its rate rests on the assumed further step, and would be higher if that is quicker, as when its parts move apart on the metal or one of them desorbs."]}}, "log10_rate_of_the_fastest_reaction_per_site_per_second": {"r²SCAN+rVV10": [-5.4, -4.2, -3.4], "rev-vdW-DF2": [-5.8, -4.5, -3.6], "optB88-vdW": [-6.3, -4.9, -4.0], "spread": [0.9, 0.7, 0.6]}, "other_reactions": [{"equation": "HfCl₄ → its products* (Hf–Cl parted)", "doubts": ["Some of these results are doubtful; see the notes after them."], "r²SCAN+rVV10": {"reaction_energy_eV": -2.88}, "notes_on_the_results": {"doubts": ["No barrier was found.", "At 250 °C its product mostly falls back.", "That nothing hinders its way from the gas is the learned potential's finding alone."]}}]}, "SiO₂": "It wasn't calculated, since this layer isn't shown to stay at any of these temperatures, by any of the methods."}, "comparison": {"about": "These are calculated steps on ideal slabs, and no forecast of whether or where a film grows, even where the methods agree. A rule that we built on such steps called 22 of 50 published cases of selective deposition rightly (44%), where always saying “no selectivity” gets 25. What follows comes from the same states as the rates above. The precursor's uptake is how often an empty site gains it for at least a second. Where the bound molecule stays that long, every collision is assumed to count, less any that a calculated saddle before that state turns back. Otherwise it's the collisions times the chance of its likeliest reaction that leaves its central atom there. It has a range where a product can fall back or carry that atom off, or where the whole molecule, if it ignored its neighbours, would fill most sites but leaves within a second, as the further step that uses that state up takes a second or no time. Where r²SCAN+rVV10 has a by-product leave within that second, its calculated exit is the further step, and gives no range. By our own criterion the inhibitor stays where a lone molecule takes the layer's form within 100 s at 100 Pa, and then can't return to the gas within a second. A form that loses an H to a metal, or an acidic one to a bare metallic nitride's N or a metal's adsorbed O (whose hop to the metal is assumed), stays instead unless it's over 0.2 eV uphill in free energy, with that H adsorbed or gone as H₂ at 0.1 Pa, and always where we lack the H's energy. The layer is then taken to be complete, unless heat removes one of its molecules, or takes one over the top of a scission on a metal (other than a β hydrogen's), within a second, which may only thin it, and the precursor then has no rate. Nor has it where a form that wouldn't last crosses such a top, or loses one of two fragments other than H, sooner than it returns to the gas. Otherwise, where no form stays the surface is taken to be clean, though a few molecules may still break there, and where only another form does, whose layer wasn't calculated, the precursor has no rate. A layer is full by our own cut-off on what a further molecule gains, and a missing molecule's site is as it was before the inhibitor came. Further bonds, cross-links and reactions of a molecule's leftover ligands are left out, and only a few sorts of loss were searched. A form that has given off a by-product is assumed not to return, though on a hydroxylated oxide it might, by taking a neighbouring OH's proton.", "the_inhibitor's_fate": {"Ta(110)": {"note": "These leave out its decomposition, which has no calculated rate.", "r²SCAN+rVV10": ["stays unless it decomposes", "stays unless it decomposes", "stays unless it decomposes"], "rev-vdW-DF2": ["stays unless it decomposes", "stays unless it decomposes", "stays unless it decomposes"], "optB88-vdW": ["stays unless it decomposes", "stays unless it decomposes", "stays unless it decomposes"]}, "SiO₂": {"r²SCAN+rVV10": ["reacts too slowly to stay", "reacts too slowly to stay", "reacts too slowly to stay"], "rev-vdW-DF2": ["reacts too slowly to stay", "reacts too slowly to stay", "reacts too slowly to stay"], "optB88-vdW": ["reacts too slowly to stay", "reacts too slowly to stay", "reacts too slowly to stay"], "HSE06-D3(BJ)": ["reacts too slowly to stay", "reacts too slowly to stay", "reacts too slowly to stay"], "ωB97M-V": ["reacts too slowly to stay", "reacts too slowly to stay", "reacts too slowly to stay"]}}, "log10_of_the_precursor's_uptake_on_Ta(110)_over_that_on_SiO₂": {"without the inhibitor": {"r²SCAN+rVV10": [0.0, 0.0, 0.0], "rev-vdW-DF2": [0.1, 0.4, 1.0], "optB88-vdW": [0.0, 0.0, 0.1], "spread": [0.1, 0.4, 1.0]}}, "at_250_C": {"the inhibitor": "By r²SCAN+rVV10, on Ta(110) the inhibitor stays unless it decomposes, and on SiO₂ it reacts too slowly to stay. On Ta(110) no rate is given for the layer's loss by heat or H₂O. On SiO₂ the inhibitor would react in about 10^4.9 s, so a longer dose or a slightly lower barrier would leave some of it. On SiO₂ the inhibitor's own barrier is rough, as its top is no saddle.", "without the inhibitor": "By r²SCAN+rVV10, on Ta(110) the precursor binds by 3.3 eV and stays, and is assumed to be taken up at every collision, which is an upper limit, as any barrier on its way in is left out. On SiO₂ the precursor is taken up by reacting (O–H* + HfCl₄ → O–HfCl₃* + HCl), at about 10^4 s⁻¹. Its calculated uptake is within tenfold on the two by all 3 methods. It's over 1 s⁻¹ on both by all 3 methods."}}, "run_times": {"about": "Measured hours of all the calculations that this pair draws on, most of which other records share. A card is a GPU.", "programs": ["dft", "dft", "PET-MAD-S 1.6.0", "dft-python", "simple-dftd3 1.7"], "r²SCAN+rVV10": {"core_hours": 1449.0}, "rev-vdW-DF2": {"core_hours": 256.83}, "optB88-vdW": {"core_hours": 293.68}, "HSE06-D3(BJ)": {"core_hours": 2.75, "card_hours": 0.1}, "ωB97M-V": {"core_hours": 6.97, "card_hours": 0.2}, "searches, and other runs": {"core_hours": 358.83, "card_hours": 0.18}}}